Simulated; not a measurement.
{"formula": "BaCa2V2O8", "space_group": "R-3m", "property": "refractive index and optical absorption", "method": {"name": "r²SCAN by independent particles, moved to HSE06's gap, without excitons, local fields, phonons or spin–orbit coupling", "program": "dft", "known_error": "In our tests on 54 crystals with direct gaps over 1.2 eV, it missed the refractive index measured below the gap by 3% on average, while Abbe numbers were about a quarter too high, and absorption near the edge was often only half the measured."}, "notes": ["The onsets share the error of HSE06's gap. In our tests on 35 oxides of early transition metals to which it gave over 4 eV, HSE06's gap was always wider than the measured one, mostly an edge of absorption, by 1.0 eV on average.", "Coordinates of k are in the reciprocal axes of the conventional cell.", "The remaining notes are on the crystal's structure and ground state.", "In our tests on thirteen oxides of pentavalent V, the gap in r²SCAN was from 13% narrower than the measured one to 30% wider, and more often wider."], "values": {"refractive_index_at_long_wavelengths": 2.0, "electronic_permittivity": 3.99, "refractive_index_at_589_nm": 2.04, "refractive_index_at_589_nm_by_polarisation": {"across c": 2.03, "along c": 2.06}, "birefringence_at_long_wavelengths": 0.027, "birefringence_at_589_nm": 0.029, "abbe_number": 30, "onset_of_direct_absorption_at_1_per_μm_eV": 5.33, "onset_above_band_gap_eV": 0.23, "onset_of_direct_absorption_at_10_per_μm_eV": 5.36, "direct_absorption_at_589_nm_per_μm": 0, "efficiency_of_an_ideal_solar_cell_0.5_μm_thick_by_direct_absorption_percent": 0.0}, "structure": {"cell": {"a": 5.562, "c": 19.699}, "sites": [["Ba", "3a", 0, 0, 0], ["Ca", "6c", 0, 0, 0.2007], ["V", "6c", 0, 0, 0.4095], ["O", "6c", 0, 0, 0.3222], ["O", "18h", 0.1677, 0.8323, 0.107]], "relaxed_in": "r²SCAN", "starting_structure": "a calculated one from the Open Quantum Materials Database"}, "ground_state": {"method": "r²SCAN", "program": "dft", "energy_above_hull_meV_per_atom": 39, "magnetic_order": "none"}, "notes_on_the_results": {"notes": ["Every transition is moved up by 1.21 eV, which makes the least direct gap 5.33 eV, as in HSE06. The band gap in HSE06 is 5.10 eV, and without phonons nothing is absorbed between the two.", "The transition across r²SCAN's least direct gap, at the zone-boundary point k = (0.5, 0, 0.5), is weak: its Kane energy 2|p|²/m is 0.50 eV, as a mean over polarisations (0.18 across c and 1.1 along c). The first transition at that point whose mean Kane energy is 1 eV or more lies 2.51 eV higher. But absorption is strong just above that gap, so the transition across the least direct gap doesn't describe the edge.", "Up to 12 eV, the mean ε₂, smoothed by 0.1 eV, has peaks of 5.7 at 5.9 eV, 5.1 at 7.4 eV and 7.1 at 8.7 eV.", "The remaining notes are on the crystal's structure and ground state.", "The crystal lies 39 meV per atom above another structure of this formula, one from OQMD in space group R-3."]}, "run_times": {"this_property": ["HSE06 single point with band energies (13 atoms, 36 k-points, bands at 3 k-points): 19 s on 16 vCPUs (AMD EPYC).", "r²SCAN single point with independent-particle optics (13 atoms, 108 k-points, 116 bands, k·p interpolation between the k-points): 69 s on 4 vCPUs (Intel Xeon).", "r²SCAN single point with independent-particle optics (13 atoms, 108 k-points, 1 k-point for the optics, 48 empty bands): 12 s on 4 vCPUs (AMD EPYC).", "Together these used 10 vCPU-minutes."]}}